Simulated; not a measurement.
{"material": "amorphous SiO₂/largely crystalline HfO₂ with an oxide layer of 75% Be and 25% In", "family": "dipole layers between amorphous silica and largely crystalline hafnia", "design": {"dopant": "In", "codopant": "Be", "share": 75}, "added_cations_1e14_per_cm2": {"Be": 5.44, "In": 1.81}, "method": "Learned potentials made this structure. NEP89 quenched the two films, and PET-MAD relaxed them, and then, with every mass set to 25 u, melted the middle of the stack at 5000 K, held it at 3200 K for 4.5 ps, cooled it to 1400 K in 9 ps and then to 100 K, and relaxed it. r²SCAN at 500 eV (PAW, Γ point, dipole correction) then relaxed it for up to 12 steps, towards 0.12 eV/Å. Atoms tagged 0 stayed where the potentials put them, and those tagged 2 moved as one body. The undoped stacks' and crystalline oxides' values were calculated beforehand in the DFT code, with the same PAW files. A threshold shift is the vacuum step of a blank, which is the same stack with a layer of HfO₂, less this stack's.", "check_against_measurements": "This method missed its check: for six elements, differences between mean shifts were 0.32 V off, where 0.25 was allowed and predicting no change gives 0.44. That supports a large change's direction, and not its size. The other quantities are unchecked. No measured shift was compared for Be. No measured shift was compared for In.", "limits": "There is no silicon channel, gate metal or fixed charge, and the layer was put at the interface by hand. The potentials have no explicit long-range electrostatics. PET-MAD's energies favour large dipoles more than r²SCAN's do, so it probably exaggerates differences between layers. The slab's free faces can set its gap. The melt's height is fixed by an assumed volume for each oxide, which the added thickness mostly repeats.", "note": "This is one small glass. Its step scatters from glass to glass by 0.6 to 1.2 V, depending on the layer, so only the mean of many is a prediction. A state's shares are as the DFT code divides it among the atoms, and another division would give other shares.", "zero_of_the_shifts": "The blank only adds HfO₂ to HfO₂, which should shift nothing, yet its vacuum step lies 0.26 ± 0.05 V from that of the stack with no layer, for an unknown cause. So the zero of these shifts is unsure by about that much, and those from the blank were mostly more negative than the measured ones.", "threshold_shift_of_all_cells_V": {"mean": 0.143, "standard_error": 0.076, "cells": 128, "mean_from_the_stack_with_no_layer": 0.407}, "r2SCAN": {"vacuum_step_hafnia_less_silica_eV": -3.041, "slab_gap_eV": 3.427, "highest_filled_state_shares": {"O": 0.95, "Si": 0.01, "Hf": 0.01, "Be": 0.02, "In": 0.01}, "lowest_empty_state_shares": {"O": 0.42, "Si": 0.0, "Hf": 0.55, "Be": 0.01, "In": 0.02}, "threshold_shift_V": 1.745, "largest_force_left_eV_per_angstrom": 0.383, "dopants": {"Be": {"effective_coordination_number": 3.16, "oxygen_bond_angstrom": 1.574, "share_of_its_oxygens_on_Si": 0.18, "share_of_its_oxygens_on_Hf": 0.88}, "In": {"effective_coordination_number": 3.95, "oxygen_bond_angstrom": 2.092, "share_of_its_oxygens_on_Si": 0.56, "share_of_its_oxygens_on_Hf": 0.56}}, "Si_O_Si_bridges": 41, "oxygens_on_one_Si": 14, "O_O_bonds": 0}, "structure_from_the_learned_potentials": {"cell_angstrom": [10.5, 10.5, 28.0], "elements": "O O Si O O O O Si O O O Si O O O Si O Si Si O O O O O O O Si O Si Si O O O Si O O Si O Si O Si O O O O Si O O Si O Si O O O O Si O O Si O O Si Si O O Si Si O Si Si O O O O Hf O O O O O O O O O Hf Hf O Hf Hf O O Hf O Hf O O O Hf O Hf Hf O O O O O O Hf Hf O O O Hf Hf O O Hf O Hf O O Hf O O O Hf O O O O Hf Hf O Hf O O O Hf O O O O Hf Hf O Be In Be Be O In O Be Be O O O Be O O O", "tags": "10001001100001100100101100100110101011111001100111110011100001001111001122121112221222121112211211212121222122111212121122221221111222112111212111111111111111111", "positions_angstrom": [[6.61, 4.843, 14.365], [10.329, 9.98, 5.503], [3.38, 1.358, 6.206], [6.757, 5.049, 8.4], [0.868, 9.407, 9.885], [6.169, 8.656, 5.702], [4.841, 9.188, 7.885], [3.997, 6.156, 15.37], [4.431, 7.365, 12.289], [3.032, 5.545, 5.277], [8.821, 7.913, 5.578], [7.364, 7.682, 6.246], [7.902, 3.769, 6.431], [8.101, 7.189, 10.369], [3.49, 1.691, 10.556], [0.332, 0.782, 6.321], [10.494, 8.426, 7.611], [4.326, 2.031, 9.169], [10.331, 9.633, 8.7], [9.469, 2.91, 8.427], [9.073, 4.83, 10.285], [4.723, 3.605, 9.027], [4.535, 6.169, 9.783], [5.601, 0.99, 9.174], [10.488, 4.592, 6.722], [1.016, 7.548, 5.312], [10.056, 3.683, 9.746], [3.54, 8.05, 5.94], [9.413, 3.357, 6.866], [3.639, 6.574, 11.126], [9.611, 0.276, 12.882], [0.295, 0.471, 7.924], [10.186, 2.628, 10.955], [10.304, 8.426, 5.981], [6.382, 9.819, 19.098], [1.853, 0.997, 5.885], [1.4, 8.706, 11.223], [8.057, 9.413, 17.058], [3.589, 0.258, 11.378], [3.974, 9.708, 10.2], [1.448, 2.649, 14.262], [9.912, 2.078, 5.999], [6.963, 6.157, 5.942], [7.582, 2.93, 12.881], [0.882, 4.495, 9.192], [3.625, 4.202, 6.044], [1.872, 6.428, 7.443], [2.296, 7.42, 10.783], [7.747, 8.365, 9.347], [6.449, 9.087, 9.939], [5.596, 4.932, 9.559], [0.281, 8.325, 12.289], [3.558, 1.579, 7.813], [3.666, 2.724, 5.354], [4.594, 0.191, 12.637], [5.254, 9.89, 9.26], [2.282, 9.915, 11.98], [4.324, 0.111, 5.739], [2.386, 6.914, 5.959], [5.187, 4.408, 6.411], [7.48, 7.823, 7.845], [8.022, 5.733, 11.081], [4.714, 9.126, 6.283], [2.556, 3.998, 7.267], [4.376, 2.396, 18.029], [6.264, 3.373, 13.738], [3.599, 4.146, 12.894], [0.057, 3.386, 13.863], [6.7, 4.818, 6.788], [1.29, 4.928, 7.679], [8.454, 5.907, 12.637], [8.84, 9.561, 9.282], [6.371, 5.708, 22.658], [1.121, 8.462, 20.898], [9.371, 2.219, 12.722], [1.113, 5.735, 20.706], [10.075, 9.341, 14.786], [9.375, 6.852, 18.172], [3.728, 5.083, 14.229], [4.625, 8.464, 20.886], [4.624, 0.489, 20.701], [6.372, 0.458, 22.654], [1.378, 2.553, 18.283], [2.869, 5.71, 22.652], [9.874, 9.582, 21.195], [8.12, 1.745, 22.291], [4.228, 5.288, 16.795], [8.12, 6.994, 22.288], [0.953, 0.602, 18.559], [1.354, 10.368, 16.787], [2.219, 3.014, 15.622], [4.621, 1.747, 22.285], [4.62, 3.213, 20.895], [4.822, 0.404, 18.353], [8.234, 4.482, 16.596], [9.871, 8.147, 22.723], [6.508, 6.765, 18.088], [8.178, 0.255, 18.582], [6.369, 8.15, 22.71], [4.42, 6.231, 18.665], [4.621, 6.999, 22.279], [6.546, 5.02, 10.894], [6.369, 2.9, 22.719], [6.268, 4.304, 19.006], [1.117, 3.21, 20.895], [9.868, 5.705, 22.658], [8.127, 8.459, 20.898], [9.542, 8.145, 16.27], [9.866, 4.329, 21.188], [9.868, 2.898, 22.716], [1.292, 5.134, 17.049], [0.844, 7.789, 17.166], [8.014, 5.41, 18.36], [2.868, 4.33, 21.188], [9.943, 9.808, 19.076], [2.874, 8.149, 22.709], [2.652, 8.64, 17.028], [9.874, 0.457, 22.667], [8.37, 5.675, 14.581], [3.002, 4.674, 19.108], [2.868, 2.899, 22.715], [2.874, 9.582, 21.184], [8.127, 0.484, 20.71], [4.622, 5.734, 20.702], [9.905, 4.404, 19.029], [1.119, 1.746, 22.287], [2.876, 0.458, 22.652], [10.215, 6.436, 15.262], [9.02, 1.508, 15.039], [2.597, 7.184, 18.787], [2.826, 3.65, 17.344], [6.371, 4.331, 21.189], [8.118, 3.206, 20.895], [1.118, 6.996, 22.287], [9.588, 1.727, 18.216], [2.494, 2.983, 13.074], [8.118, 5.734, 20.706], [0.814, 6.211, 18.626], [2.91, 9.487, 15.14], [2.569, 6.919, 15.626], [1.116, 0.487, 20.706], [4.485, 8.034, 17.701], [6.378, 9.582, 21.184], [6.242, 8.308, 16.7], [6.012, 2.445, 15.038], [9.952, 0.428, 14.531], [4.053, 8.914, 13.523], [5.805, 2.965, 18.397], [10.38, 3.056, 18.398], [5.273, 10.127, 16.641], [7.697, 2.458, 16.149], [5.05, 7.405, 15.168], [10.102, 9.328, 13.148], [1.798, 0.024, 15.286], [6.801, 1.772, 18.057], [1.096, 1.047, 14.406], [3.197, 5.09, 11.666], [1.129, 6.258, 15.912], [7.772, 7.332, 15.535], [2.916, 10.116, 18.794], [5.017, 3.415, 12.717]]}, "structure_after_r2SCAN": {"cell_angstrom": [10.5, 10.5, 28.0], "elements": "O O Si O O O O Si O O O Si O O O Si O Si Si O O O O O O O Si O Si Si O O O Si O O Si O Si O Si O O O O Si O O Si O Si O O O O Si O O Si O O Si Si O O Si Si O Si Si O O O O Hf O O O O O O O O O Hf Hf O Hf Hf O O Hf O Hf O O O Hf O Hf Hf O O O O O O Hf Hf O O O Hf Hf O O Hf O Hf O O Hf O O O Hf O O O O Hf Hf O Hf O O O Hf O O O O Hf Hf O Be In Be Be O In O Be Be O O O Be O O O", "tags": "10001001100001100100101100100110101011111001100111110011100001001111001122121112221222121112211211212121222122111212121122221221111222112111212111111111111111111", "positions_angstrom": [[7.295, 3.848, 13.996], [10.329, 9.98, 5.503], [3.38, 1.358, 6.206], [6.757, 5.049, 8.4], [0.887, 9.415, 9.87], [6.169, 8.656, 5.702], [4.841, 9.188, 7.885], [4.08, 6.037, 15.2], [4.46, 7.314, 12.232], [3.032, 5.545, 5.277], [8.821, 7.913, 5.578], [7.364, 7.682, 6.246], [7.902, 3.769, 6.431], [8.098, 7.169, 10.323], [3.42, 1.687, 10.51], [0.332, 0.782, 6.321], [10.494, 8.426, 7.611], [4.315, 2.036, 9.159], [10.331, 9.633, 8.7], [9.469, 2.91, 8.427], [9.086, 4.781, 10.334], [4.723, 3.605, 9.027], [4.578, 6.17, 9.722], [5.591, 1.0, 9.194], [10.488, 4.592, 6.722], [1.016, 7.548, 5.312], [10.073, 3.654, 9.747], [3.54, 8.05, 5.94], [9.413, 3.357, 6.866], [3.674, 6.545, 11.046], [9.653, 0.058, 12.665], [0.295, 0.471, 7.924], [10.189, 2.553, 10.923], [10.304, 8.426, 5.981], [6.429, 9.69, 18.903], [1.853, 0.997, 5.885], [1.434, 8.633, 11.15], [8.09, 9.237, 16.834], [3.544, 0.265, 11.324], [3.975, 9.701, 10.184], [1.263, 2.652, 14.105], [9.912, 2.078, 5.999], [6.963, 6.157, 5.942], [7.269, 2.009, 12.228], [0.882, 4.489, 9.196], [3.625, 4.202, 6.044], [1.872, 6.428, 7.443], [2.356, 7.396, 10.661], [7.745, 8.375, 9.334], [6.453, 9.097, 9.94], [5.606, 4.911, 9.541], [0.337, 8.136, 12.19], [3.558, 1.579, 7.813], [3.666, 2.724, 5.354], [4.557, 0.253, 12.579], [5.259, 9.897, 9.251], [2.292, 9.84, 11.956], [4.324, 0.111, 5.739], [2.386, 6.914, 5.959], [5.187, 4.408, 6.411], [7.48, 7.823, 7.845], [8.007, 5.723, 11.033], [4.714, 9.126, 6.283], [2.556, 3.998, 7.267], [4.41, 2.288, 17.794], [6.244, 2.688, 13.293], [3.594, 4.044, 12.758], [-0.184, 3.358, 13.771], [6.7, 4.818, 6.788], [1.29, 4.928, 7.679], [8.39, 5.94, 12.602], [8.849, 9.562, 9.304], [6.411, 5.565, 22.452], [1.161, 8.319, 20.692], [9.19, 1.946, 12.539], [1.152, 5.591, 20.5], [10.076, 9.209, 14.633], [9.436, 6.716, 17.983], [3.91, 4.897, 14.116], [4.665, 8.321, 20.68], [4.663, 0.346, 20.495], [6.411, 0.315, 22.448], [1.41, 2.438, 18.09], [2.908, 5.566, 22.446], [9.913, 9.439, 20.989], [8.159, 1.602, 22.085], [4.285, 5.155, 16.625], [8.16, 6.85, 22.082], [0.977, 0.49, 18.365], [1.351, 10.266, 16.598], [2.08, 2.964, 15.455], [4.661, 1.603, 22.078], [4.659, 3.069, 20.689], [4.883, 0.292, 18.134], [8.238, 4.253, 16.478], [9.91, 8.003, 22.517], [6.534, 6.63, 17.964], [8.214, 0.109, 18.343], [6.408, 8.006, 22.504], [4.437, 6.105, 18.476], [4.66, 6.856, 22.073], [6.54, 4.99, 10.889], [6.408, 2.756, 22.513], [6.323, 4.141, 18.817], [1.156, 3.066, 20.689], [9.908, 5.562, 22.452], [8.167, 8.316, 20.692], [9.555, 7.927, 16.069], [9.906, 4.185, 20.982], [9.907, 2.754, 22.51], [1.389, 5.061, 16.864], [0.917, 7.627, 16.908], [8.055, 5.274, 18.172], [2.907, 4.187, 20.982], [9.972, 9.669, 18.873], [2.914, 8.005, 22.503], [2.702, 8.562, 16.816], [9.914, 0.313, 22.461], [8.655, 5.298, 14.415], [3.012, 4.554, 18.909], [2.908, 2.755, 22.509], [2.914, 9.438, 20.978], [8.166, 0.34, 20.504], [4.662, 5.59, 20.496], [9.949, 4.261, 18.832], [1.159, 1.602, 22.081], [2.915, 0.314, 22.446], [10.353, 6.261, 15.046], [8.861, 1.323, 14.717], [2.638, 7.096, 18.629], [2.846, 3.53, 17.127], [6.411, 4.187, 20.983], [8.157, 3.062, 20.689], [1.158, 6.852, 22.081], [9.627, 1.582, 18.034], [2.348, 3.029, 12.958], [8.158, 5.59, 20.5], [0.888, 6.091, 18.437], [2.898, 9.442, 14.957], [2.677, 6.832, 15.406], [1.156, 0.344, 20.5], [4.511, 7.849, 17.447], [6.417, 9.438, 20.978], [6.302, 8.095, 16.513], [5.825, 1.898, 14.646], [9.908, 0.278, 14.329], [4.066, 8.914, 13.362], [5.841, 2.827, 18.176], [10.403, 2.918, 18.179], [5.272, 9.935, 16.47], [7.496, 2.369, 15.763], [5.188, 7.22, 14.987], [10.115, 9.13, 13.012], [1.752, -0.032, 15.086], [6.802, 1.617, 17.822], [0.987, 1.02, 14.254], [3.223, 5.068, 11.587], [1.246, 6.225, 15.76], [7.867, 6.936, 15.461], [2.961, 9.994, 18.578], [4.97, 3.262, 12.475]]}, "run_times": ["melt and quench of 2 cells with the learned potential PET-MAD, 64 runs (161 atoms): 4,097 to 6,039 s each on 4 vCPUs (AMD EPYC).", "r²SCAN relaxation, 128 runs (161 atoms): 120 to 942 s each on 16 vCPUs (AMD EPYC, Intel Xeon).", "HSE06 single point, 4 runs (161 atoms): 430 to 622 s each on 16 vCPUs (AMD EPYC)."]}